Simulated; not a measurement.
{"material": "amorphous SiO₂/largely crystalline HfO₂ with an oxide layer of 75% Sc and 25% Y", "family": "dipole layers between amorphous silica and largely crystalline hafnia", "design": {"dopant": "Y", "codopant": "Sc", "share": 75}, "added_cations_1e14_per_cm2": {"Sc": 5.44, "Y": 1.81}, "method": "Learned potentials made this structure. NEP89 quenched the two films, and PET-MAD relaxed them, and then, with every mass set to 25 u, melted the middle of the stack at 5000 K, held it at 3200 K for 4.5 ps, cooled it to 1400 K in 9 ps and then to 100 K, and relaxed it. r²SCAN at 500 eV (PAW, Γ point, dipole correction) then relaxed it for up to 12 steps, towards 0.12 eV/Å. Atoms tagged 0 stayed where the potentials put them, and those tagged 2 moved as one body. The undoped stacks' and crystalline oxides' values were calculated beforehand in the DFT code, with the same PAW files. A threshold shift is the vacuum step of a blank, which is the same stack with a layer of HfO₂, less this stack's.", "check_against_measurements": "This method missed its check: for six elements, differences between mean shifts were 0.32 V off, where 0.25 was allowed and predicting no change gives 0.44. That supports a large change's direction, and not its size. The other quantities are unchecked. Measured with Sc alone, in other stacks: −0.05 V for a whole film of its oxide, with fixed charge taken out (Adachi et al., ECS Transactions 11(4), 157, 2007). Measured with Y alone, in other stacks: −0.14 V for 0.1 nm of its oxide, and −0.22 V for 0.7 nm (Zheng et al., IEEE Transactions on Electron Devices, 2022).", "limits": "There is no silicon channel, gate metal or fixed charge, and the layer was put at the interface by hand. The potentials have no explicit long-range electrostatics. PET-MAD's energies favour large dipoles more than r²SCAN's do, so it probably exaggerates differences between layers. The slab's free faces can set its gap. The melt's height is fixed by an assumed volume for each oxide, which the added thickness mostly repeats.", "note": "This is one small glass. Its step scatters from glass to glass by 0.6 to 1.2 V, depending on the layer, so only the mean of many is a prediction. A state's shares are as the DFT code divides it among the atoms, and another division would give other shares.", "zero_of_the_shifts": "The blank only adds HfO₂ to HfO₂, which should shift nothing, yet its vacuum step lies 0.26 ± 0.05 V from that of the stack with no layer, for an unknown cause. So the zero of these shifts is unsure by about that much, and those from the blank were mostly more negative than the measured ones. This layer's mean shift is negative from the blank and positive from the stack with no layer, so the calculation doesn't show which way it moves a threshold.", "threshold_shift_of_all_cells_V": {"mean": -0.136, "standard_error": 0.066, "cells": 128, "mean_from_the_stack_with_no_layer": 0.129}, "r2SCAN": {"vacuum_step_hafnia_less_silica_eV": -1.952, "slab_gap_eV": 4.039, "highest_filled_state_shares": {"O": 0.94, "Si": 0.03, "Hf": 0.0, "Sc": 0.02, "Y": 0.0}, "lowest_empty_state_shares": {"O": 0.4, "Si": 0.0, "Hf": 0.6, "Sc": 0.01, "Y": 0.0}, "threshold_shift_V": 0.432, "largest_force_left_eV_per_angstrom": 0.099, "dopants": {"Sc": {"effective_coordination_number": 4.95, "oxygen_bond_angstrom": 2.081, "share_of_its_oxygens_on_Si": 0.56, "share_of_its_oxygens_on_Hf": 0.52}, "Y": {"effective_coordination_number": 4.37, "oxygen_bond_angstrom": 2.215, "share_of_its_oxygens_on_Si": 0.7, "share_of_its_oxygens_on_Hf": 0.4}}, "Si_O_Si_bridges": 38, "oxygens_on_one_Si": 20, "O_O_bonds": 0}, "structure_from_the_learned_potentials": {"cell_angstrom": [10.5, 10.5, 29.0], "elements": "O Si O Si O O O Si O O Si Si O O Si Si O Si O Si O O O O O O Si O O Si Si O Si O O O O O O O O O Si O Si Si Si Si O O O O O O O O Si Si O O O O Si Si O O Si O O O O Si O O Hf O Hf O O O O O O O Hf Hf O Hf O O O O O O O O O O O Hf O Hf O O O Hf Hf O Hf O Hf O O O O Hf O O O O O Hf Hf Hf O Hf O Hf O O O O O Hf Hf O Hf Hf Hf O Hf O Hf O Sc O O Sc O O Sc O O O O Sc Sc O O O Y Y O Sc", "tags": "10011010111001110001011000111001110010000001100101111000100010110011111012112111111111122212211122222221211122212221212122211111222121122221112211111111111111111111", "positions_angstrom": [[6.49, 9.442, 13.933], [8.084, 5.656, 6.68], [2.458, 1.23, 7.877], [1.48, 2.243, 11.182], [4.221, 6.146, 10.007], [4.621, 7.228, 5.585], [2.252, 3.063, 9.982], [8.967, 0.831, 7.265], [0.881, 2.949, 15.99], [6.497, 5.948, 11.585], [4.214, 5.267, 15.862], [7.81, 8.662, 6.882], [7.625, 8.585, 8.515], [8.616, 7.297, 10.635], [8.729, 8.808, 11.341], [6.535, 9.138, 9.622], [8.011, 5.58, 8.309], [2.859, 3.557, 5.847], [8.404, 7.239, 6.354], [0.362, 7.325, 15.657], [5.014, 1.647, 7.323], [7.573, 1.213, 14.25], [10.452, 2.788, 11.449], [6.356, 9.006, 6.25], [0.539, 3.223, 8.045], [4.599, 8.04, 8.049], [6.201, 2.331, 11.372], [8.962, 4.27, 13.1], [4.331, 7.08, 12.544], [5.016, 5.669, 6.0], [3.93, 6.607, 8.475], [5.624, 8.17, 10.499], [1.269, 7.391, 9.398], [8.696, 8.365, 12.887], [9.648, 1.973, 6.316], [4.716, 5.544, 7.577], [1.301, 0.795, 10.447], [10.43, 6.488, 9.033], [6.643, 5.344, 5.915], [5.637, 10.237, 8.839], [2.336, 6.854, 8.233], [2.965, 3.714, 7.459], [6.07, 1.26, 8.47], [5.991, 0.869, 12.092], [5.18, 6.755, 11.17], [10.417, 3.417, 6.526], [4.815, 8.59, 6.52], [6.228, 0.517, 13.644], [9.85, 0.458, 8.559], [7.55, 9.734, 10.743], [2.619, 0.605, 15.624], [2.29, 2.323, 12.543], [1.702, 7.304, 10.963], [3.967, 4.629, 5.252], [7.546, 1.38, 7.823], [0.984, 8.976, 9.124], [3.85, 10.206, 15.137], [3.644, 0.997, 6.734], [3.87, 9.921, 6.304], [9.304, 4.615, 6.296], [5.305, 3.317, 12.256], [1.226, 3.705, 5.544], [8.973, 6.079, 9.547], [9.076, 3.592, 11.605], [8.76, 9.914, 6.477], [3.258, 1.998, 5.488], [0.276, 10.281, 9.723], [4.77, 9.433, 16.216], [5.866, 2.185, 9.784], [7.813, 2.633, 11.393], [8.262, 7.624, 20.121], [2.073, 2.758, 8.411], [10.073, 0.717, 14.921], [3.133, 9.033, 21.926], [6.386, 1.124, 19.612], [10.06, 7.354, 18.263], [1.38, 7.918, 22.211], [1.398, 7.636, 20.138], [8.322, 4.208, 16.178], [10.189, 4.424, 18.25], [9.672, 1.838, 17.69], [8.364, 2.187, 19.979], [4.819, 2.517, 20.045], [6.714, 4.965, 17.909], [3.236, 6.561, 19.554], [4.941, 3.767, 18.176], [4.532, 0.15, 19.12], [10.131, 0.006, 23.314], [8.38, 4.103, 23.74], [4.879, 4.102, 23.747], [3.505, 9.04, 14.029], [8.382, 1.297, 23.689], [1.383, 9.357, 23.738], [5.063, 7.718, 20.009], [9.029, 4.869, 10.619], [1.69, 5.258, 19.295], [10.13, 9.033, 21.925], [8.379, 9.355, 23.74], [4.88, 6.546, 23.69], [3.132, 5.253, 23.316], [10.128, 1.256, 21.729], [3.133, 0.002, 23.317], [1.378, 6.547, 23.683], [6.959, 9.906, 18.924], [1.377, 1.298, 23.686], [10.191, 1.228, 19.533], [10.247, 6.022, 19.66], [5.222, 6.544, 15.873], [6.631, 0.004, 23.316], [3.133, 3.783, 21.925], [8.379, 2.667, 22.214], [9.946, 9.824, 19.216], [6.627, 3.784, 21.927], [3.132, 1.256, 21.734], [4.881, 9.354, 23.743], [1.506, 4.416, 17.349], [6.625, 6.507, 21.734], [8.304, 9.522, 16.465], [6.628, 9.035, 21.924], [3.153, 8.088, 18.251], [10.13, 6.505, 21.73], [8.379, 7.918, 22.214], [6.629, 5.252, 23.318], [0.842, 0.989, 16.397], [1.089, 6.036, 16.349], [8.498, 8.76, 18.26], [1.577, 0.404, 18.371], [7.468, 6.103, 16.151], [1.383, 4.105, 23.74], [3.132, 6.506, 21.732], [4.884, 1.297, 23.692], [4.994, 3.829, 16.026], [8.382, 6.544, 23.684], [8.331, 3.596, 18.235], [6.699, 6.3, 19.603], [10.132, 3.781, 21.925], [4.881, 7.916, 22.215], [1.382, 2.667, 22.213], [10.132, 5.253, 23.313], [1.292, 2.332, 20.138], [3.03, 1.473, 19.48], [10.024, 9.683, 11.038], [4.88, 2.666, 22.217], [6.629, 1.258, 21.732], [2.322, 7.681, 12.827], [3.063, 2.856, 18.046], [6.538, 2.4, 18.082], [5.05, 8.934, 18.182], [9.223, 7.01, 15.69], [4.847, 5.2, 19.627], [8.087, 6.25, 12.641], [6.929, 7.423, 17.799], [7.014, 6.551, 14.247], [4.806, 0.917, 14.406], [0.721, 8.78, 16.398], [1.199, 8.757, 18.386], [8.59, 9.783, 14.639], [0.898, 7.426, 14.113], [8.362, 5.015, 19.795], [3.308, 5.086, 14.559], [9.169, 2.784, 14.804], [3.86, 3.049, 13.786], [3.497, 5.319, 17.368], [5.293, 7.834, 14.273]]}, "structure_after_r2SCAN": {"cell_angstrom": [10.5, 10.5, 29.0], "elements": "O Si O Si O O O Si O O Si Si O O Si Si O Si O Si O O O O O O Si O O Si Si O Si O O O O O O O O O Si O Si Si Si Si O O O O O O O O Si Si O O O O Si Si O O Si O O O O Si O O Hf O Hf O O O O O O O Hf Hf O Hf O O O O O O O O O O O Hf O Hf O O O Hf Hf O Hf O Hf O O O O Hf O O O O O Hf Hf Hf O Hf O Hf O O O O O Hf Hf O Hf Hf Hf O Hf O Hf O Sc O O Sc O O Sc O O O O Sc Sc O O O Y Y O Sc", "tags": "10011010111001110001011000111001110010000001100101111000100010110011111012112111111111122212211122222221211122212221212122211111222121122221112211111111111111111111", "positions_angstrom": [[5.993, 9.317, 13.596], [8.084, 5.656, 6.68], [2.458, 1.23, 7.877], [1.336, 2.2, 11.121], [4.242, 6.077, 9.969], [4.621, 7.228, 5.585], [2.192, 3.043, 9.996], [8.967, 0.831, 7.265], [0.191, 2.724, 15.639], [6.541, 5.923, 11.539], [3.497, 5.232, 15.596], [7.81, 8.662, 6.882], [7.625, 8.585, 8.515], [8.628, 7.234, 10.658], [8.662, 8.756, 11.305], [6.506, 9.113, 9.608], [8.011, 5.58, 8.309], [2.859, 3.557, 5.847], [8.404, 7.239, 6.354], [-0.243, 6.928, 15.196], [5.014, 1.647, 7.323], [6.94, 1.084, 14.174], [10.303, 2.697, 11.369], [6.356, 9.006, 6.25], [0.539, 3.223, 8.045], [4.599, 8.04, 8.049], [6.102, 2.342, 11.306], [8.85, 4.291, 12.989], [4.227, 6.936, 12.423], [5.016, 5.669, 6.0], [3.93, 6.607, 8.475], [5.613, 8.122, 10.474], [1.256, 7.379, 9.368], [8.454, 8.369, 12.859], [9.648, 1.973, 6.316], [4.716, 5.544, 7.577], [1.255, 0.755, 10.416], [10.43, 6.488, 9.033], [6.643, 5.344, 5.915], [5.637, 10.237, 8.839], [2.336, 6.854, 8.233], [2.965, 3.714, 7.459], [6.07, 1.26, 8.47], [5.647, 0.872, 11.877], [5.196, 6.688, 11.132], [10.417, 3.417, 6.526], [4.815, 8.59, 6.52], [5.688, 0.388, 13.408], [9.85, 0.458, 8.559], [7.502, 9.727, 10.737], [2.017, 0.313, 15.358], [2.062, 2.264, 12.522], [1.666, 7.144, 10.905], [3.967, 4.629, 5.252], [7.546, 1.38, 7.823], [0.984, 8.976, 9.124], [3.266, 10.001, 14.799], [3.644, 0.997, 6.734], [3.87, 9.921, 6.304], [9.304, 4.615, 6.296], [5.234, 3.378, 12.156], [1.226, 3.705, 5.544], [8.976, 6.054, 9.539], [8.974, 3.573, 11.52], [8.76, 9.914, 6.477], [3.258, 1.998, 5.488], [0.229, 10.24, 9.725], [4.227, 9.255, 15.883], [5.898, 2.281, 9.707], [7.722, 2.532, 11.544], [7.534, 7.215, 19.764], [2.073, 2.758, 8.411], [9.486, 0.509, 14.602], [2.34, 8.629, 21.53], [5.599, 0.781, 19.213], [9.252, 6.985, 17.816], [0.588, 7.515, 21.815], [0.603, 7.273, 19.713], [7.566, 3.878, 15.832], [9.408, 4.135, 17.834], [8.959, 1.536, 17.326], [7.577, 1.791, 19.58], [4.034, 2.161, 19.648], [5.946, 4.592, 17.563], [2.455, 6.217, 19.15], [4.185, 3.444, 17.803], [3.75, -0.2, 18.73], [9.339, -0.398, 22.918], [7.588, 3.699, 23.344], [4.086, 3.699, 23.352], [2.956, 8.763, 13.783], [7.59, 0.893, 23.293], [0.591, 8.953, 23.342], [4.278, 7.337, 19.613], [9.001, 4.724, 10.434], [0.91, 4.887, 18.982], [9.338, 8.629, 21.529], [7.587, 8.951, 23.344], [4.088, 6.142, 23.295], [2.34, 4.849, 22.92], [9.336, 0.852, 21.334], [2.34, -0.402, 22.921], [0.585, 6.143, 23.287], [6.164, 9.546, 18.578], [0.584, 0.895, 23.291], [9.431, 0.859, 19.149], [9.451, 5.69, 19.262], [4.574, 6.412, 15.767], [5.839, -0.4, 22.92], [2.341, 3.379, 21.529], [7.587, 2.264, 21.818], [9.227, 9.456, 18.862], [5.834, 3.38, 21.531], [2.34, 0.852, 21.338], [4.089, 8.95, 23.348], [0.77, 4.107, 17.043], [5.833, 6.103, 21.338], [7.617, 9.001, 16.136], [5.836, 8.631, 21.528], [2.392, 7.765, 17.853], [9.338, 6.101, 21.334], [7.587, 7.515, 21.818], [5.837, 4.848, 22.922], [0.25, 0.789, 16.042], [0.486, 5.728, 16.031], [7.736, 8.426, 17.987], [0.817, 0.052, 17.988], [6.852, 5.814, 15.9], [0.591, 3.701, 23.344], [2.34, 6.102, 21.337], [4.092, 0.893, 23.297], [4.188, 3.717, 15.649], [7.59, 6.14, 23.288], [7.58, 3.222, 17.855], [5.93, 5.896, 19.244], [9.34, 3.377, 21.529], [4.088, 7.512, 21.819], [0.59, 2.263, 21.817], [9.339, 4.849, 22.917], [0.518, 1.973, 19.74], [2.261, 1.124, 19.084], [9.971, 9.617, 11.028], [4.088, 2.262, 21.821], [5.837, 0.854, 21.337], [2.099, 7.081, 12.796], [2.299, 2.527, 17.644], [5.75, 2.048, 17.68], [4.292, 8.578, 17.815], [8.66, 6.48, 15.098], [4.071, 4.822, 19.279], [7.99, 6.271, 12.844], [6.26, 7.039, 17.521], [6.404, 6.395, 14.098], [4.208, 0.724, 14.076], [0.013, 8.382, 15.942], [0.427, 8.387, 17.916], [7.988, 9.659, 14.412], [0.334, 6.954, 13.684], [7.592, 4.62, 19.427], [2.77, 5.269, 14.158], [8.592, 2.596, 14.442], [3.653, 3.121, 13.506], [2.752, 5.083, 17.082], [4.85, 7.743, 14.166]]}, "run_times": ["melt and quench of 2 cells with the learned potential PET-MAD, 64 runs (164 atoms): 3,015 to 5,520 s each on 4 vCPUs (AMD EPYC, Intel Xeon).", "r²SCAN relaxation, 128 runs (164 atoms): 101 to 997 s each on 16 vCPUs (AMD EPYC, Intel Xeon).", "HSE06 single point, 4 runs (164 atoms): 421 to 898 s each on 16 vCPUs (AMD EPYC, Intel Xeon)."]}